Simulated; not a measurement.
{"formula": "Zn2SnSiN4", "space_group": "I-4", "property": "effective masses", "method": {"name": "r²SCAN without spin–orbit coupling or phonons, as the bare bands' conductivity masses, averaged over each edge's carriers at 300 K", "program": "The DFT code and BoltzTraP2 26.3.1", "known_error": "In our tests against HSE06 with spin–orbit coupling, r²SCAN's mean masses were 8% off for the electrons of 12 semiconductors and 13% off for the holes of nine, which were mostly too light."}, "notes": ["A carrier's mass is the harmonic mean over directions.", "The distance to the next band is the least at one k-point, among the states within 0.1 eV of the edge.", "Coordinates of k are in the reciprocal axes of the conventional cell.", "The remaining notes are on the crystal's structure and ground state.", "The gap in r²SCAN is typically 20 to 30% too narrow, by our tests."], "values": {"electron_mass_mₑ": 0.22, "electron_masses_by_direction_mₑ": {"in the ab plane": 0.22, "along c": 0.23}, "electron_density_of_states_mass_mₑ": 0.21, "effective_density_of_conduction_states_at_300_K_per_cm3": 2.5e+18, "conduction_bottom_at": "Γ", "distance_to_the_next_conduction_band_eV": 1.98, "hole_mass_mₑ": 1.4, "hole_masses_by_direction_mₑ": {"in the ab plane": 1.2, "along c": 1.8}, "hole_density_of_states_mass_mₑ": 3.7, "effective_density_of_valence_states_at_300_K_per_cm3": 1.8e+20, "valence_top_at": "near k = (0.57, 0.01, 0)", "distance_to_the_next_valence_band_eV": 0.58}, "structure": {"cell": {"a": 4.589, "c": 8.936}, "sites": [["Zn", "2a", 0, 0, 0], ["Zn", "2c", 0, 0.5, 0.25], ["Sn", "2b", 0, 0, 0.5], ["Si", "2d", 0, 0.5, 0.75], ["N", "8g", 0.2197, 0.2762, 0.8626]], "relaxed_in": "r²SCAN", "starting_structure": "a calculated one from the Open Quantum Materials Database"}, "ground_state": {"method": "r²SCAN", "program": "dft", "energy_above_hull_meV_per_atom": 26, "magnetic_order": "none"}, "run_times": {"this_property": ["r²SCAN single point with band energies, 4 runs (8 atoms, 5×5×5 k-mesh): from 4 s (bands at 1 k-point) to 22 s (bands at 265 k-points) on 4 vCPUs (AMD EPYC), summing to 59 s.", "r²SCAN single point with band energies, 2 runs (8 atoms, 5×5×5 k-mesh, bands at 320 k-points): 8 to 9 s each on 16 vCPUs (AMD EPYC).", "BoltzTraP2, band interpolation and Boltzmann transport (8 atoms, 4 bands, 615 irreducible k-points): 7 s on 4 vCPUs (Intel Xeon).", "Together these used 8.9 vCPU-minutes."]}}